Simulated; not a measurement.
{"formula": "Mg2OSe", "space_group": "Pmmn", "property": "dielectric response", "method": {"name": "r²SCAN perturbation theory, at 0 K", "program": "dft", "known_error": "In our tests against measurements, in r²SCAN, electronic permittivities of main-group and closed-shell compounds were typically 4% too high (65 crystals), and static ones under 20 were 4% off (85, mostly measured at room temperature)."}, "notes": ["The indices and the reflectance, at normal incidence, hold well below the gap and above the vibrations, and the polarisability is by Clausius and Mossotti's relation. A single permittivity is a mean over directions, and the single index and the reflectance follow from the mean electronic permittivity. The principal indices are listed lowest first, and the birefringence is their spread.", "Tensors have x along a and y in the plane of a and b, and a Born tensor is that of the atom at its site's listed position, with a row for each direction of the field. An element's sites are numbered in the structure's order.", "The listed frequencies are harmonic, at Γ and transverse, with each degenerate set given once. Stability away from Γ wasn't calculated.", "The remaining notes are on the crystal's structure and ground state.", "The gap in r²SCAN is typically 20 to 30% too narrow, by our tests."], "caution": "Some of these results are doubtful; see the notes after them.", "values": {"static_permittivity": 14.1, "electronic_permittivity": 4.68, "ionic_permittivity": 9.42, "refractive_index": 2.16, "principal_refractive_indices": [2.105, 2.164, 2.218], "birefringence": 0.113, "reflectance_below_the_gap": 0.135, "electronic_polarisability_Å3_per_formula_unit": 7.93, "static_permittivity_tensor": [[15.2, 0, 0], [0, 12.6, 0], [0, 0, 14.5]], "electronic_permittivity_tensor": [[4.92, 0, 0], [0, 4.68, 0], [0, 0, 4.43]], "born_charges_e": [{"site": "Mg1", "mean": 2.24, "tensor": [[2.36, 0, 0], [0, 2.59, 0], [0, 0, 1.77]]}, {"site": "Mg2", "mean": 2.31, "tensor": [[2.22, 0, 0], [0, 1.95, 0], [0, 0, 2.76]]}, {"site": "O", "mean": -2.4, "tensor": [[-2.12, 0, 0], [0, -2.3, 0], [0, 0, -2.8]]}, {"site": "Se", "mean": -2.15, "tensor": [[-2.46, 0, 0], [0, -2.25, 0], [0, 0, -1.73]]}], "infrared_active_frequencies_cm-1": [112, 155, 163, 187, 225, 337, 392, 478, 505], "permittivity_that_each_adds": [0.38, 2.38, 0.55, 2.17, 1.59, 0.14, 0.87, 0.84, 0.51], "other_optical_frequencies_cm-1": [100, 112, 156, 191, 221, 221, 261, 336, 402, 434, 470, 553], "highest_polar_longitudinal_frequency_cm-1": 617}, "structure": {"origin_choice": 2, "cell": {"a": 3.684, "b": 4.047, "c": 8.092}, "sites": [["Mg", "2a", 0.25, 0.25, 0.1697], ["Mg", "2b", 0.25, 0.75, 0.4538], ["O", "2a", 0.25, 0.25, 0.4237], ["Se", "2a", 0.25, 0.25, 0.8339]], "relaxed_in": "r²SCAN", "starting_structure": "a calculated one from the Alexandria database"}, "ground_state": {"method": "r²SCAN", "program": "dft", "energy_above_hull_meV_per_atom": 71, "magnetic_order": "none"}, "notes_on_the_results": {"notes": ["The k-mesh may be coarse for the vibrations. It wasn't refined further, since a small error in their forces would change the static permittivity by under 4%.", "Of the 9.42 that the ions add to the mean permittivity, 2.38 comes from the vibration at 155 cm⁻¹ (kinetic energy 54% Mg and 41% Se), 2.17 from that at 187 cm⁻¹ (77% Mg and 23% Se) and 1.59 from that at 225 cm⁻¹ (90% Mg). The lowest vibration that adds 0.1 or more is at 112 cm⁻¹ (60% Mg, 22% Se and 18% O), and adds 0.38. The polar vibrations' mean frequency, weighted by what each adds and taken over inverse squares, is 192 cm⁻¹.", "The lowest optical vibration's kinetic energy is 70% Se and 30% Mg, and the highest one's 78% O and 22% Mg.", "The structure's symmetry forbids piezoelectricity."]}, "run_times": {"this_property": ["r²SCAN DFPT Γ-point phonons, permittivity and Born charges with their ground state (8 atoms, 72 k-points, 500-point k-mesh for the density and further k-points of its own for the field's response): 26 s on 16 vCPUs (AMD EPYC)."]}}